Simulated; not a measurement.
{"formula": "CaTi4N6", "space_group": "Cmcm", "property": "electronic permittivity and Born charges", "method": {"name": "HSE06 perturbation theory, with the ions held, on the structure from r²SCAN", "program": "dft", "known_error": "In our tests of HSE06 on 19 crystals without moments, the electronic permittivity was typically 2% from the measured one, and at worst 35% too low."}, "notes": ["The structure's stability wasn't tested in HSE06."], "caution": "Some of these results are doubtful; see the notes after them.", "values": {"electronic_permittivity": null, "refractive_index": null, "principal_refractive_indices": null, "birefringence": null, "reflectance_below_the_gap": null, "electronic_polarisability_Å3_per_formula_unit": null, "electronic_permittivity_tensor": null, "born_charges_e": null}, "structure": {"cell": {"a": 2.992, "b": 9.951, "c": 15.671}, "sites": [["Ca", "4c", 0, 0.1512, 0.25], ["Ti", "8f", 0, 0.1045, 0.6378], ["Ti", "8f", 0, 0.3702, 0.5493], ["N", "4a", 0, 0, 0], ["N", "4c", 0, 0.8326, 0.25], ["N", "8f", 0, 0.2629, 0.0818], ["N", "8f", 0, 0.4726, 0.6516]], "relaxed_in": "r²SCAN", "starting_structure": "a calculated one from the Alexandria database"}, "ground_state": {"method": "r²SCAN", "program": "dft", "energy_above_hull_meV_per_atom": 0, "magnetic_order": "none"}, "notes_on_the_results": {"notes": ["Those differ slightly, which adds to the error of any difference between the runs, and can by itself fail a check.", "The numbers that follow are only as calculated, and are too unsure to count as results. The response to a field didn't converge with the k-points of our usual mesh, and no finer one was run.", "Electronic permittivity ε∞, with the ions held: 11.40 along a, 10.69 along b and 9.58 along c, with a mean of 10.56. Well below the gap and above the vibrations, the mean gives a refractive index of 3.249, and the birefringence is 0.282.", "Born charges in e, as means over directions, with their range over an element's sites: Ca +2.46, Ti +5.48 to +5.78, N −4.32 to −3.92.", "Where the gap without exact exchange is narrow or closed, as it is here, HSE06's electronic permittivity can be far off.", "The remaining notes are on the crystal's structure and ground state.", "At its size, the gap in r²SCAN is typically 20 to 40% too narrow, by our tests, and can be under half the real one."]}, "run_times": {"this_property": ["HSE06 single point (22 atoms, 40 k-points): 29 s on 16 vCPUs (AMD EPYC).", "HSE06 DFPT permittivity and Born charges with their ground state (22 atoms, 40 k-points): 31 min on 32 vCPUs (Intel Xeon).", "r²SCAN DFPT permittivity and Born charges with their ground state (22 atoms, 40 k-points): 98 s on 16 vCPUs (Intel Xeon).", "r²SCAN DFPT permittivity and Born charges with their ground state (22 atoms, 96 k-points, 441-point k-mesh for the density and further k-points of its own for the field's response): 3.6 min on 16 vCPUs (Intel Xeon).", "Together these used 18 vCPU-hours."]}}